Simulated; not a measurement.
{"subject": "A step of wet etching: the Si–O bond of Si(OSiH₃)F₂–OSiH₃, attacked in water by H₂O₂, keeping its O–O bond, with 3 further water molecules", "context": "The cluster is a free molecule that stands for one site of SiO₂, with no lattice to hold it. The etchant is met in peroxide baths. Clusters and etchants are crossed systematically, so this needn't be a workable etch, and one step's rate isn't a film's etch rate.", "cluster_smiles": "F[Si:1](F)(O[SiH3])[O:2][SiH3]", "etchant_smiles": "[OH:3]O", "numbered_atoms": "1 is the centre, 2 leaves it, and 3 or an atom like it attacks. Protons on N, O, S and halogens are free to move, so the names are of the starting forms.", "total_charge": 0, "method": {"search": "A learned potential (OrbMol-v2), with a correction for the solvent that we fitted to DFT, searched at random for the complexes, intermediates and saddles, with protons passing directly or by way of the other molecules. It kept only paths on which the named etchant breaks the named bond, though a water may bind the centre too, and which leave the cluster's other bonds whole. So an attack by another of the molecules, on another bond or on a capping group may be faster. Most of that search ran on a quicker network that we taught to copy the potential, which then refined the lowest. All structures are closed shells, so no path by way of radicals, or of the solid's own electrons and holes, was searched.", "structures_and_vibrations": "B3LYP-D4 in PySCF, in a C-PCM continuum of water with SMD's radii (but at least 2 Å for metals), then converged the lowest candidates, followed each saddle downhill to both its ends by relaxations in short steps, and gave the vibrations, by differences of its forces. Its basis is def2-SVP on H to F, and def2-TZVP on heavier atoms without the main groups' f functions, with diffuse functions on N, chalcogens and halogens. Every structure, vibration and energy here is from DFT or beyond. ", "energies": "Final energies are single points by PySCF, in the def2-TZVPD basis with density fitting, in SMD's continuum of water at 25 °C, with SMD18's radii for Br and I and at least 2 Å for each metal. Elements past Kr have def2's scalar-relativistic core potentials, and there is no other relativity, no spin–orbit coupling and no counterpoise correction. The second continuum is C-PCM, with 1.2 times the van der Waals radii (1.32 Å for H, and at least 2.4 Å for metals) and no surface tensions. The values in a vacuum are on the same structures. There most ions with two or more negative charges don't bind their last electrons, which only the basis holds in. CCSD(T) is a composite estimate of its basis limit in a vacuum, with ωB97M-V's solvation energy added: Hartree–Fock in quadruple zeta, MP2's correlation extrapolated from triple and quadruple zeta (both by PySCF), and Psi4's DLPNO-CCSD(T) less its local MP2 in triple zeta, with its normal cut-offs, but for a tight one on pairs and looser ones on triples. The bases are jun-cc-pV(n+d)Z for H, B to F and Al to Cl, cc-pwCVnZ for the d block, and aug-cc-pwCVnZ less its highest diffuse shell for the heavier p block, with core potentials from Cu on. The d block's outer cores and the heavier p block's d shells are correlated, and other cores are frozen. On 14 small reactions of ours, the local approximation was 0.014 eV (0.6% of their mean size) from canonical CCSD(T) on average, and at most 0.04 eV (3%), and bound every complex a little too weakly.", "charges_and_bond_orders": "Charges, Wiberg's bond orders (both in intrinsic atomic orbitals) and frontier levels are ωB97M-V's in SMD. Atoms are numbered by their lines in that point's own structure, and angles are in degrees.", "free_energies": "A free energy adds to each method's energy the zero-point and thermal terms of a rigid rotor and harmonic oscillator, with Grimme's free-rotor entropy for soft modes, at 1 mol/L. Each state is the lowest arrangement that was found for it, with no symmetry number or entropy of conformers, so values are for one bond. Changes of conformer and of hydrogen bonds, the moves of protons away from an intermediate's centre or within the reactants' and products' complexes, and a metal's uptake of water are all taken to be fast.", "barriers_and_rates": "The barrier is the largest rise in free energy along the path, from the separate reactants, their complex, or any intermediate that is reached before that rise's top. B3LYP-D4, with estimated thermal terms, judges which minima off the path are so reached. But where such a minimum seemed deep enough to raise the barrier, and its way in lay within about 30 kJ/mol of that top, ωB97M-V at 25 °C settles it for all methods. Every method's barrier is along the path that is lowest by ωB97M-V, which needn't be its own lowest. Rates are Eyring's, with no tunnelling or recrossing. The continuum is that of pure water at 25 °C at every temperature, which is a rough stand-in for a hot or concentrated bath, and its own entropy is counted in the energy. Bringing molecules together costs a gas's entropy here, so a barrier from the separate reactants probably grows too fast with temperature, by roughly 15 kJ/mol in 100 K, and these rates give no reliable activation energy."}, "known_errors": "These calculations missed their check against measurements, in every method. On 31 measured rates of molecules in water, ωB97M-V's barriers are 13 kJ/mol (17%) off on average, which is over a hundredfold in rate. It orders 49 of 53 clearly different pairs of molecules' rates rightly, but its differences are about as far off as the measured ones are large. Against 19 etch rates of Si, Ge and their compounds, each taken as one site's barrier, it's 27 kJ/mol (30%) off, and orders only 16 of 21 clear pairs rightly, so it doesn't predict selectivities. Its 22 activation energies are 30 kJ/mol (51%) too low on average. No molecule tested an oxidation, fluoride's attack on Si, or any bond of Si or Ge but Si–O, and nothing tested HfO₂, ZrO₂, a low-k film or any III–V compound but AlN. For Si–O bonds, ωB97M-V's barriers are 13 kJ/mol (19%) too high on average for four methylsiloxanes with H₃O⁺ and OH⁻, but 30 (30%) too low against six etch rates of silica. In our own tests, three new searches in place of the one, with an earlier and less thorough way of following them up, moved 102 barriers by 4 kJ/mol (6%) on average, 13 of them by over 10, and by at most 26. Converging and vibrating the structures again in a triple-zeta basis on every atom moved 21 smaller cases' barriers by 1.2 kJ/mol (1.4%) on average, and by at most 4. The forces leave out the grid's response. Adding it, on a finer grid, moved 34 structures' free energies by 0.3 kJ/mol on average (0.4% of a typical barrier), and by at most 3.", "separate_reactants": {"about": "The zero of every level is the cluster alone at 1 mol/L, and the etchant together with its waters at 1 mol/L, each in the continuum.", "cluster": {"centre": "Si2", "centre's_charge": 2.09, "centre's_neighbours": [{"atoms": "Si2–O6", "group": "O(Si), which leaves", "length_ang": 1.59, "bond_order": 0.78, "charge": -1.02, "hydrogen_bonds_accepted": 0}, {"atoms": "Si2–F1", "group": "F", "length_ang": 1.597, "bond_order": 0.64, "charge": -0.58, "hydrogen_bonds_accepted": 0, "angle_from_the_leaving_atom": 109}, {"atoms": "Si2–F3", "group": "F", "length_ang": 1.596, "bond_order": 0.64, "charge": -0.58, "hydrogen_bonds_accepted": 0, "angle_from_the_leaving_atom": 109}, {"atoms": "Si2–O4", "group": "O(Si)", "length_ang": 1.589, "bond_order": 0.78, "charge": -1.02, "hydrogen_bonds_accepted": 0, "angle_from_the_leaving_atom": 115}], "highest_filled_eV": -11.351, "lowest_empty_eV": 0.655, "imaginary_modes_counted_as_real_per_cm": ["36i"]}, "etchant_with_its_waters": {"molecules": "H₂O₂ + 3 H₂O", "highest_filled_eV": -10.452}}, "mechanism": "associative: the centre takes a new group, and the bond breaks afterwards", "lowest_path_found": [{"point": "the reactants' complex", "molecules": "Si₃H₆O₂F₂ + H₂O₂ + 3 H₂O", "free_energy_at_25_C_kJ_per_mol": {"ωB97M-V": 28.7, "PBE0-D3(BJ)": 34.4, "r²SCAN-D4": 28.6, "LC-ωPBE-D3(BJ)": 34.2, "ωB97M-V in C-PCM": 30.3}, "energy_without_thermal_terms_by_ωB97M-V_kJ_per_mol": -32.7, "centre": "Si2", "centre's_charge": 2.06, "centre's_neighbours": [{"atoms": "Si2–O6", "group": "O(Si), which leaves", "length_ang": 1.594, "bond_order": 0.77, "charge": -1.02, "hydrogen_bonds_accepted": 0}, {"atoms": "Si2–F1", "group": "F", "length_ang": 1.601, "bond_order": 0.63, "charge": -0.58, "hydrogen_bonds_accepted": 0, "angle_from_the_leaving_atom": 107}, {"atoms": "Si2–F3", "group": "F", "length_ang": 1.597, "bond_order": 0.64, "charge": -0.57, "hydrogen_bonds_accepted": 0, "angle_from_the_leaving_atom": 111}, {"atoms": "Si2–O4", "group": "O(Si)", "length_ang": 1.594, "bond_order": 0.78, "charge": -1.02, "hydrogen_bonds_accepted": 0, "angle_from_the_leaving_atom": 116}], "imaginary_modes_counted_as_real_per_cm": ["20i"]}, {"point": "saddle 1", "what": "Between the two ends of its descents, Si2–O8 forms and H21 moves from O8 to O10.", "unstable_mode_per_cm": "418i", "that_mode_mostly_changes": ["O10–H21", "O8–H21"], "free_energy_at_25_C_kJ_per_mol": {"ωB97M-V": 52.2, "PBE0-D3(BJ)": 52.3, "r²SCAN-D4": 39.3, "LC-ωPBE-D3(BJ)": 52.4, "ωB97M-V in C-PCM": 57.8}, "energy_without_thermal_terms_by_ωB97M-V_kJ_per_mol": -8.8, "note": "By ωB97M-V, with the thermal terms, it lies under a neighbouring minimum, and so is no barrier from that side.", "centre": "Si2", "centre's_charge": 1.97, "centre's_neighbours": [{"atoms": "Si2–O6", "group": "O(Si), which leaves", "length_ang": 1.625, "bond_order": 0.72, "charge": -1.01, "hydrogen_bonds_accepted": 0}, {"atoms": "Si2–F1", "group": "F", "length_ang": 1.627, "bond_order": 0.6, "charge": -0.59, "hydrogen_bonds_accepted": 0, "angle_from_the_leaving_atom": 119}, {"atoms": "Si2–F3", "group": "F", "length_ang": 1.668, "bond_order": 0.55, "charge": -0.62, "hydrogen_bonds_accepted": 0, "angle_from_the_leaving_atom": 96}, {"atoms": "Si2–O4", "group": "O(Si)", "length_ang": 1.645, "bond_order": 0.69, "charge": -1.02, "hydrogen_bonds_accepted": 0, "angle_from_the_leaving_atom": 119}, {"atoms": "Si2–O8", "group": "OH(O)", "length_ang": 1.945, "bond_order": 0.36, "charge": -0.41, "hydrogen_bonds_accepted": 1, "angle_from_the_leaving_atom": 90}], "other_changing_bonds": [{"atoms": "O8–H21", "length_ang": 1.198, "bond_order": 0.42}, {"atoms": "O10–H21", "length_ang": 1.217, "bond_order": 0.41}]}, {"point": "intermediate 1", "what": "an adduct", "molecules": "Si₃H₇O₄F₂⁻ + H₃O⁺ + 2 H₂O", "free_energy_at_25_C_kJ_per_mol": {"ωB97M-V": 57.9, "PBE0-D3(BJ)": 57.3, "r²SCAN-D4": 44.4, "LC-ωPBE-D3(BJ)": 58.5, "ωB97M-V in C-PCM": 65.6}, "energy_without_thermal_terms_by_ωB97M-V_kJ_per_mol": -13.9, "centre": "Si2", "centre's_charge": 1.96, "centre's_neighbours": [{"atoms": "Si2–O6", "group": "O(Si), which leaves", "length_ang": 1.668, "bond_order": 0.67, "charge": -1.01, "hydrogen_bonds_accepted": 1}, {"atoms": "Si2–F1", "group": "F", "length_ang": 1.712, "bond_order": 0.5, "charge": -0.62, "hydrogen_bonds_accepted": 0, "angle_from_the_leaving_atom": 92}, {"atoms": "Si2–F3", "group": "F", "length_ang": 1.634, "bond_order": 0.6, "charge": -0.59, "hydrogen_bonds_accepted": 0, "angle_from_the_leaving_atom": 116}, {"atoms": "Si2–O4", "group": "O(Si)", "length_ang": 1.651, "bond_order": 0.69, "charge": -1.02, "hydrogen_bonds_accepted": 0, "angle_from_the_leaving_atom": 121}, {"atoms": "Si2–O8", "group": "O(O)", "length_ang": 1.804, "bond_order": 0.49, "charge": -0.49, "hydrogen_bonds_accepted": 1, "angle_from_the_leaving_atom": 93}]}, {"point": "saddle 2", "what": "Between the two ends of its descents, Si2–O6 breaks and H24 moves from O11 to O6.", "unstable_mode_per_cm": "149i", "that_mode_mostly_changes": ["Si2–O6"], "free_energy_at_25_C_kJ_per_mol": {"ωB97M-V": 72.7, "PBE0-D3(BJ)": 77.8, "r²SCAN-D4": 69.0, "LC-ωPBE-D3(BJ)": 79.3, "ωB97M-V in C-PCM": 75.5}, "energy_without_thermal_terms_by_ωB97M-V_kJ_per_mol": 12.8, "centre": "Si2", "centre's_charge": 2.01, "centre's_neighbours": [{"atoms": "Si2–O6", "group": "OH(Si), which leaves", "length_ang": 2.291, "bond_order": 0.2, "charge": -0.88, "hydrogen_bonds_accepted": 0}, {"atoms": "Si2–F1", "group": "F", "length_ang": 1.606, "bond_order": 0.63, "charge": -0.57, "hydrogen_bonds_accepted": 0, "angle_from_the_leaving_atom": 78}, {"atoms": "Si2–F3", "group": "F", "length_ang": 1.623, "bond_order": 0.6, "charge": -0.6, "hydrogen_bonds_accepted": 0, "angle_from_the_leaving_atom": 175}, {"atoms": "Si2–O4", "group": "O(Si)", "length_ang": 1.607, "bond_order": 0.76, "charge": -1.01, "hydrogen_bonds_accepted": 0, "angle_from_the_leaving_atom": 84}, {"atoms": "Si2–O8", "group": "O(O)", "length_ang": 1.666, "bond_order": 0.68, "charge": -0.57, "hydrogen_bonds_accepted": 0, "angle_from_the_leaving_atom": 77}], "other_changing_bonds": [{"atoms": "O6–H24", "length_ang": 1.024, "bond_order": 0.65}, {"atoms": "O11–H24", "length_ang": 1.547, "bond_order": 0.18}]}, {"point": "the products' complex", "molecules": "Si₂H₄O₃F₂ + SiH₄O + 3 H₂O", "free_energy_at_25_C_kJ_per_mol": {"ωB97M-V": 63.8, "PBE0-D3(BJ)": 62.5, "r²SCAN-D4": 56.2, "LC-ωPBE-D3(BJ)": 67.3, "ωB97M-V in C-PCM": 62.5}, "energy_without_thermal_terms_by_ωB97M-V_kJ_per_mol": 5.2, "centre": "Si2", "centre's_charge": 2.08, "centre's_neighbours": [{"atoms": "Si2–O6", "group": "OH(Si), which leaves", "length_ang": 3.394, "bond_order": 0, "charge": -0.9, "hydrogen_bonds_accepted": 1}, {"atoms": "Si2–F1", "group": "F", "length_ang": 1.588, "bond_order": 0.66, "charge": -0.56, "hydrogen_bonds_accepted": 0}, {"atoms": "Si2–F3", "group": "F", "length_ang": 1.592, "bond_order": 0.66, "charge": -0.57, "hydrogen_bonds_accepted": 0}, {"atoms": "Si2–O4", "group": "O(Si)", "length_ang": 1.575, "bond_order": 0.8, "charge": -1.01, "hydrogen_bonds_accepted": 0}, {"atoms": "Si2–O8", "group": "O(O)", "length_ang": 1.645, "bond_order": 0.69, "charge": -0.56, "hydrogen_bonds_accepted": 1}]}], "barrier": {"at_25_C_kJ_per_mol": {"ωB97M-V": 72.7, "PBE0-D3(BJ)": 77.8, "r²SCAN-D4": 69.0, "LC-ωPBE-D3(BJ)": 79.3, "ωB97M-V in C-PCM": 75.5}, "range_over_the_methods_kJ_per_mol": 10.3, "that_range_as_percent_of_ωB97M-V's_barrier": 14, "by_ωB97M-V_it_runs": "from the separate reactants to saddle 2", "its_parts_by_ωB97M-V_kJ_per_mol": {"energy_in_a_vacuum": 15.2, "the_continuum": -2.4, "zero_point_energy": 3.0, "thermal_enthalpy": -0.7, "minus_T_times_entropy": 57.7}, "the_same_rise_by_the_structures'_B3LYP-D4_kJ_per_mol": 80.9}, "rates": [{"celsius": 25, "barrier_by_ωB97M-V_kJ_per_mol": 72.7, "log10_of_the_rate_per_second_with_1_mol_per_L_of_etchant": {"ωB97M-V": 0.0, "PBE0-D3(BJ)": -0.8, "r²SCAN-D4": 0.7, "LC-ωPBE-D3(BJ)": -1.1, "ωB97M-V in C-PCM": -0.4}, "log10_of_the_dilute_rate_constant_from_the_separate_reactants_by_ωB97M-V_L_per_mol_s": 0.0}, {"celsius": 80, "barrier_by_ωB97M-V_kJ_per_mol": 83.4, "log10_of_the_rate_per_second_with_1_mol_per_L_of_etchant": {"ωB97M-V": 0.5, "PBE0-D3(BJ)": -0.2, "r²SCAN-D4": 1.1, "LC-ωPBE-D3(BJ)": -0.4, "ωB97M-V in C-PCM": 0.1}}], "another_path": {"mechanism": "associative: the centre takes a new group, and the bond breaks afterwards", "points": ["the reactants' complex", "saddle 1", "intermediate 1", {"point": "saddle 3", "what": "Between the two ends of its descents, H24 moves from O11 to O6.", "unstable_mode_per_cm": "524i", "that_mode_mostly_changes": ["O6–H24", "O11–H24"], "free_energy_at_25_C_kJ_per_mol": {"ωB97M-V": 72.4, "PBE0-D3(BJ)": 72.1, "r²SCAN-D4": 59.4, "LC-ωPBE-D3(BJ)": 73.8, "ωB97M-V in C-PCM": 77.2}, "energy_without_thermal_terms_by_ωB97M-V_kJ_per_mol": 7.8, "centre": "Si2", "centre's_charge": 1.96, "centre's_neighbours": [{"atoms": "Si2–O6", "group": "O(Si), which leaves", "length_ang": 1.814, "bond_order": 0.46, "charge": -0.91, "hydrogen_bonds_accepted": 1}, {"atoms": "Si2–F1", "group": "F", "length_ang": 1.673, "bond_order": 0.55, "charge": -0.62, "hydrogen_bonds_accepted": 0, "angle_from_the_leaving_atom": 178}, {"atoms": "Si2–F3", "group": "F", "length_ang": 1.644, "bond_order": 0.58, "charge": -0.58, "hydrogen_bonds_accepted": 1, "angle_from_the_leaving_atom": 89}, {"atoms": "Si2–O4", "group": "O(Si)", "length_ang": 1.649, "bond_order": 0.69, "charge": -1.01, "hydrogen_bonds_accepted": 0, "angle_from_the_leaving_atom": 88}, {"atoms": "Si2–O8", "group": "O(O)", "length_ang": 1.694, "bond_order": 0.66, "charge": -0.57, "hydrogen_bonds_accepted": 0, "angle_from_the_leaving_atom": 83}], "other_changing_bonds": [{"atoms": "O6–H24", "length_ang": 1.215, "bond_order": 0.4}, {"atoms": "O11–H24", "length_ang": 1.203, "bond_order": 0.42}]}, {"point": "intermediate 2", "what": "an adduct", "molecules": "Si₃H₈O₄F₂ + 3 H₂O", "free_energy_at_25_C_kJ_per_mol": {"ωB97M-V": 67.1, "PBE0-D3(BJ)": 69.1, "r²SCAN-D4": 59.9, "LC-ωPBE-D3(BJ)": 69.8, "ωB97M-V in C-PCM": 70.6}, "energy_without_thermal_terms_by_ωB97M-V_kJ_per_mol": 1.3, "centre": "Si2", "centre's_charge": 1.97, "centre's_neighbours": [{"atoms": "Si2–O6", "group": "OH(Si), which leaves", "length_ang": 1.871, "bond_order": 0.41, "charge": -0.84, "hydrogen_bonds_accepted": 0}, {"atoms": "Si2–F1", "group": "F", "length_ang": 1.66, "bond_order": 0.56, "charge": -0.61, "hydrogen_bonds_accepted": 0, "angle_from_the_leaving_atom": 180}, {"atoms": "Si2–F3", "group": "F", "length_ang": 1.636, "bond_order": 0.59, "charge": -0.58, "hydrogen_bonds_accepted": 1, "angle_from_the_leaving_atom": 88}, {"atoms": "Si2–O4", "group": "O(Si)", "length_ang": 1.643, "bond_order": 0.69, "charge": -1.01, "hydrogen_bonds_accepted": 0, "angle_from_the_leaving_atom": 85}, {"atoms": "Si2–O8", "group": "O(O)", "length_ang": 1.685, "bond_order": 0.68, "charge": -0.57, "hydrogen_bonds_accepted": 0, "angle_from_the_leaving_atom": 83}]}, {"point": "saddle 4", "what": "Between the two ends of its descents, Si2–O6 breaks.", "unstable_mode_per_cm": "143i", "that_mode_mostly_changes": ["Si2–O6"], "free_energy_at_25_C_kJ_per_mol": {"ωB97M-V": 77.5, "PBE0-D3(BJ)": 82.5, "r²SCAN-D4": 72.6, "LC-ωPBE-D3(BJ)": 84.4, "ωB97M-V in C-PCM": 78.6}, "energy_without_thermal_terms_by_ωB97M-V_kJ_per_mol": 8.1, "centre": "Si2", "centre's_charge": 2.01, "centre's_neighbours": [{"atoms": "Si2–O6", "group": "OH(Si), which leaves", "length_ang": 2.23, "bond_order": 0.22, "charge": -0.86, "hydrogen_bonds_accepted": 0}, {"atoms": "Si2–F1", "group": "F", "length_ang": 1.625, "bond_order": 0.6, "charge": -0.6, "hydrogen_bonds_accepted": 0, "angle_from_the_leaving_atom": 175}, {"atoms": "Si2–F3", "group": "F", "length_ang": 1.608, "bond_order": 0.62, "charge": -0.56, "hydrogen_bonds_accepted": 0, "angle_from_the_leaving_atom": 79}, {"atoms": "Si2–O4", "group": "O(Si)", "length_ang": 1.608, "bond_order": 0.76, "charge": -1.01, "hydrogen_bonds_accepted": 0, "angle_from_the_leaving_atom": 85}, {"atoms": "Si2–O8", "group": "O(O)", "length_ang": 1.67, "bond_order": 0.67, "charge": -0.55, "hydrogen_bonds_accepted": 1, "angle_from_the_leaving_atom": 79}]}, "the products' complex"], "barrier_at_25_C_kJ_per_mol": {"ωB97M-V": 77.5, "PBE0-D3(BJ)": 82.5, "r²SCAN-D4": 72.6, "LC-ωPBE-D3(BJ)": 84.4, "ωB97M-V in C-PCM": 78.6}}, "net_reaction": {"about": "That bond's reaction with the neutral reagent, between separate molecules in the continuum with no explicit water, each at 1 mol/L but for water, which is pure. Against eight measured equilibria, ωB97M-V's net reactions are 28 kJ/mol (109%) too favourable for the four in which HF replaces a borate's OH, and 6 (47%) off on average for the rest.", "smiles": "F[Si](F)(O[SiH3])O[SiH3] + OO >> OO[Si](F)(F)O[SiH3] + O[SiH3]", "free_energy_at_25_C_kJ_per_mol": {"ωB97M-V": 41.7, "PBE0-D3(BJ)": 44.4, "r²SCAN-D4": 38.9, "LC-ωPBE-D3(BJ)": 47.5, "CCSD(T)": 42.9, "ωB97M-V in C-PCM": 41.8}, "energy_without_thermal_terms_by_ωB97M-V_kJ_per_mol": 39.7}, "other_saddles_or_held_points": {"about": "These are the structures' own B3LYP-D4 energies, with no thermal terms, above the reactants' complex. None is on the paths above.", "list": [{"between": ["intermediate 1", "an adduct"], "is_a_saddle": true, "energy_kJ_per_mol": 21.1, "changing_bonds_ang": ["O–H 1.19", "O–H 1.23"]}, {"between": ["the reactants' complex", "an adduct"], "is_a_saddle": true, "energy_kJ_per_mol": 23.3, "changing_bonds_ang": ["Si–O 2.32"]}, {"between": ["an adduct", "an adduct"], "is_a_saddle": true, "energy_kJ_per_mol": 51.2, "changing_bonds_ang": ["O–H 1.24", "O–H 1.19"]}, {"between": ["the reactants' complex", "an adduct"], "is_a_saddle": true, "energy_kJ_per_mol": 52.2, "changing_bonds_ang": ["Si–O 1.83", "Si–O 2.74", "O–H 1.41", "O–H 1.07"]}, {"between": ["an adduct", "an adduct"], "is_a_saddle": true, "energy_kJ_per_mol": 61.8, "changing_bonds_ang": ["O–H 1.24", "O–H 1.02", "O–H 1.55", "O–H 1.19"]}, {"between": ["the products' complex", "an adduct"], "is_a_saddle": true, "energy_kJ_per_mol": 63.6, "changing_bonds_ang": ["Si–O 2.79"]}, {"between": ["the products' complex", "an adduct"], "is_a_saddle": true, "energy_kJ_per_mol": 66.4, "changing_bonds_ang": ["Si–O 2.48"]}]}, "starts_in_the_search": 9572, "series": ["Si–OSiH₃, with F or OSiH₃ on the centre, in which what changes is the number of OSiH₃ groups on the centre", "Si(OSiH₃)–OSiH₃, with OH or F on the centre, in which what changes is the number of F groups on the centre", "Si(OSiH₃)F₂–OSiH₃ with each etchant"], "structures_ang": {"the separate cluster": ["F 0.261 2.665 0.626", "Si -0.542 1.388 0.104", "F -1.991 1.951 -0.260", "O 0.155 0.840 -1.214", "Si 0.895 -0.224 -2.245", "O -0.681 0.331 1.283", "Si -0.407 -1.057 2.145", "H 0.279 -0.064 -3.579", "H 0.693 -1.600 -1.737", "H 2.336 0.105 -2.293", "H 0.588 -1.880 1.422", "H 0.105 -0.674 3.479", "H -1.691 -1.781 2.269"], "the reactants' complex": ["F 2.712 -3.515 0.114", "Si 1.856 -2.169 0.257", "F 2.778 -1.070 -0.445", "O 1.705 -1.889 1.819", "Si 0.945 -1.078 3.053", "O 0.505 -2.391 -0.560", "Si -0.867 -1.811 -1.287", "O 1.268 1.544 0.386", "O 0.401 0.409 0.562", "O 0.971 1.841 -2.262", "O -2.022 1.633 0.676", "O -1.737 2.162 -2.057", "H 1.519 0.273 3.215", "H -0.514 -1.032 2.824", "H 1.222 -1.875 4.271", "H -0.508 -0.770 -2.271", "H -1.791 -1.279 -0.263", "H -1.491 -2.965 -1.973", "H -2.043 3.060 -2.252", "H -0.488 0.831 0.679", "H -0.013 1.960 -2.263", "H 1.242 1.668 -0.606", "H 1.118 0.990 -2.704", "H -2.100 2.392 1.276", "H -2.761 1.047 0.909", "H -1.908 2.035 -1.096"], "saddle 1": ["F 1.801 -0.204 -0.801", "Si 0.346 -0.846 -1.145", "F 0.961 -1.685 -2.449", "O -0.765 0.002 -2.013", "Si -1.301 0.034 -3.580", "O -0.141 -2.159 -0.319", "Si -1.130 -2.834 0.808", "O -0.160 0.290 0.350", "O -1.580 0.328 0.551", "O 0.544 2.598 0.417", "O 1.304 -0.118 2.772", "O 2.011 2.508 2.565", "H -1.796 -1.303 -3.985", "H -0.210 0.461 -4.487", "H -2.408 1.015 -3.629", "H -0.954 -2.190 2.130", "H -2.543 -2.726 0.376", "H -0.755 -4.264 0.911", "H 2.967 2.577 2.419", "H -1.902 0.517 -0.356", "H 0.193 1.435 0.340", "H 1.061 2.832 -0.372", "H 1.173 2.651 1.213", "H 1.840 1.549 2.753", "H 0.696 -0.102 2.004", "H 0.749 -0.366 3.527"], "intermediate 1": ["F -0.613 -2.869 0.149", "Si -0.989 -1.237 -0.206", "F -2.267 -1.745 -1.089", "O -1.108 -0.854 1.395", "Si -0.815 -1.603 2.834", "O 0.442 -1.037 -1.039", "Si 1.601 -2.155 -1.462", "O -1.497 0.472 -0.477", "O -1.639 0.892 -1.845", "O 1.039 1.554 -1.819", "O 1.084 3.265 0.255", "O -1.163 2.423 1.002", "H -1.746 -2.738 3.042", "H 0.583 -2.091 2.902", "H -1.033 -0.593 3.896", "H 2.273 -2.711 -0.265", "H 1.017 -3.245 -2.276", "H 2.589 -1.408 -2.275", "H -1.316 1.567 0.380", "H -0.749 1.275 -2.035", "H 1.617 1.574 -2.597", "H 1.027 0.620 -1.511", "H 1.805 3.062 0.871", "H 1.216 2.664 -0.526", "H -1.149 2.120 1.927", "H -0.211 2.798 0.768"], "saddle 2": ["F -2.937 -1.579 0.316", "Si -2.304 -0.124 0.561", "F -3.675 0.629 0.995", "O -1.900 0.730 -0.739", "Si -0.805 0.917 -1.969", "O -0.440 -1.355 0.053", "Si -0.369 -2.897 -0.571", "O -1.392 -0.005 1.949", "O -1.593 1.274 2.610", "O 3.239 -0.106 -1.265", "O 1.694 -0.287 1.007", "O 0.760 2.253 1.739", "H -0.743 -0.307 -2.796", "H 0.529 1.242 -1.421", "H -1.298 2.048 -2.787", "H -1.264 -2.966 -1.747", "H -0.794 -3.895 0.439", "H 1.032 -3.167 -0.976", "H 0.648 2.818 0.957", "H -0.736 1.725 2.372", "H 2.776 0.506 -1.858", "H 4.129 0.270 -1.173", "H 2.298 -0.178 0.233", "H 0.410 -0.943 0.447", "H 1.434 0.623 1.270", "H 1.302 2.774 2.353"], "the products' complex": ["F 2.036 -1.552 0.550", "Si 0.617 -1.606 1.261", "F 0.734 -2.839 2.263", "O 0.271 -0.277 2.033", "Si -0.371 1.096 2.705", "O 0.912 0.726 -1.187", "Si 2.343 1.451 -0.789", "O -0.581 -1.900 0.172", "O -0.229 -3.030 -0.670", "O -2.921 -0.381 -0.216", "O -1.423 1.845 -0.688", "O 0.586 -1.536 -2.649", "H -1.836 1.071 2.514", "H 0.231 2.267 2.038", "H -0.033 1.083 4.145", "H 3.414 0.638 -1.409", "H 2.395 2.838 -1.319", "H 2.542 1.503 0.680", "H -2.187 -1.014 -0.075", "H 0.063 -2.537 -1.508", "H -3.395 -0.356 0.629", "H -2.036 1.085 -0.517", "H -1.780 2.291 -1.471", "H 0.036 1.178 -0.995", "H 0.704 -0.676 -2.171", "H -0.089 -1.366 -3.324"], "saddle 3": ["F -2.094 1.026 0.275", "Si -0.866 -0.057 -0.066", "F -0.187 1.009 -1.117", "O -1.892 -1.189 -0.684", "Si -3.509 -1.367 -0.969", "O 0.500 -1.204 -0.398", "Si 0.387 -2.712 -1.125", "O -0.252 -0.095 1.513", "O -0.542 1.014 2.390", "O 1.267 3.328 -0.370", "O 2.600 -0.360 0.452", "O 1.990 1.842 1.760", "H -3.992 -0.319 -1.900", "H -4.273 -1.297 0.299", "H -3.689 -2.701 -1.586", "H -0.149 -2.600 -2.497", "H -0.425 -3.641 -0.312", "H 1.787 -3.197 -1.179", "H 2.661 2.253 2.326", "H 0.345 1.455 2.377", "H 0.676 2.654 -0.753", "H 0.691 4.084 -0.177", "H 3.187 -0.114 -0.284", "H 1.570 -0.795 0.009", "H 2.421 0.486 0.977", "H 1.789 2.496 1.038"], "intermediate 2": ["F 2.021 -0.134 -1.317", "Si 0.475 0.132 -0.774", "F 0.980 1.277 0.279", "O -0.103 0.621 -2.232", "Si 0.426 0.796 -3.790", "O -1.262 0.436 -0.148", "Si -2.583 0.898 -1.109", "O 0.201 -1.408 -0.146", "O 1.294 -2.351 -0.136", "O 1.913 -2.125 2.456", "O 0.975 0.417 3.019", "O -1.621 0.064 2.300", "H -0.736 1.262 -4.580", "H 0.907 -0.503 -4.316", "H 1.515 1.798 -3.853", "H -2.361 2.240 -1.679", "H -2.837 -0.113 -2.152", "H -3.708 0.933 -0.147", "H -0.717 0.157 2.698", "H 1.569 -2.310 0.826", "H 2.865 -2.174 2.634", "H -1.894 -0.850 2.476", "H 1.647 -1.212 2.715", "H 1.230 0.990 2.274", "H 1.235 0.893 3.823", "H -1.433 0.265 0.880"], "saddle 4": ["F -1.966 2.835 -0.235", "Si -1.419 1.308 -0.131", "F -2.673 0.613 -0.858", "O -1.295 1.167 1.466", "Si -0.974 0.105 2.700", "O -0.765 -0.823 -0.169", "Si -1.641 -2.139 -0.728", "O -0.044 1.409 -1.074", "O 0.674 2.648 -0.844", "O 1.848 -1.002 -0.141", "O 2.443 1.535 0.780", "O 1.641 -0.136 -2.690", "H -1.154 0.870 3.954", "H -1.925 -1.027 2.660", "H 0.418 -0.385 2.607", "H -1.907 -2.004 -2.178", "H -2.910 -2.198 0.025", "H -0.824 -3.348 -0.475", "H 0.934 0.413 -2.290", "H 1.396 2.315 -0.225", "H 1.971 -0.863 -1.115", "H 2.281 -1.839 0.085", "H 2.296 0.584 0.568", "H 0.236 -0.933 -0.106", "H 2.176 1.632 1.707", "H 1.182 -0.737 -3.297"]}, "run_times": ["search by a learned potential (OrbMol-v2) plus a model of solvation (26 atoms): 588 s on 32 vCPUs (AMD EPYC).", "convergence of saddles, with the descents to their ends, by B3LYP-D4 in C-PCM water, in PySCF, 9 runs (26 atoms): 478 to 2,118 s each on 8 vCPUs (AMD EPYC, Intel Xeon).", "relaxation of the lowest candidates by B3LYP-D4 in C-PCM water, in PySCF, 4 runs (26 atoms): 468 to 1,014 s each on 8 vCPUs (AMD EPYC, Intel Xeon).", "vibrations by B3LYP-D4 in C-PCM water, in PySCF, 9 runs (13 to 26 atoms): 110 to 1,361 s each on 16 vCPUs (AMD EPYC, Intel Xeon).", "def2-TZVPD single points in PySCF, in four functionals in SMD water, and in ωB97M-V also in C-PCM and a vacuum, 16 runs (4 to 26 atoms): 22 to 1,251 s each on 4 vCPUs (AMD EPYC, Intel Xeon).", "search by a learned potential (OrbMol-v2) plus a model of solvation, 3 runs (11 to 13 atoms): 95 to 125 s each on 16 vCPUs (AMD EPYC).", "relaxation of the lowest candidates by B3LYP-D4 in C-PCM water, in PySCF, 5 runs (4 to 13 atoms): 17 to 272 s each on 4 vCPUs (AMD EPYC).", "vibrations by B3LYP-D4 in C-PCM water, in PySCF, 4 runs (4 to 13 atoms): 13 to 184 s each on 4 vCPUs (AMD EPYC, Intel Xeon).", "search by a learned potential (OrbMol-v2) plus a model of solvation, 2 runs (4 to 6 atoms): 18 to 60 s each on 4 vCPUs (AMD EPYC)."]}